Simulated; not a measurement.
{"material": "amorphous Sn₃₈Ga₃₂In₃₀ oxide", "nominal_atomic_percent": {"Ga": 11.9, "In": 11.15, "O": 62.83, "Sn": 14.13}, "how_its_cells_were_made": "The learned potential PET-MAD-S 1.6 cooled 6 melts of about 100 atoms (starting temperature 3300 to 4100 K) at 73 to 91 K/ps, with its pressure corrected to DFT's, to 45% of their starting temperature, and then to 300 K in a few ps. VASP, in r²SCAN+rVV10 without spin, then relaxed each glass's atoms and volume at 0 K. Springs kept the hot anions from pairing. So fast a quench leaves more disorder than a real glass has, and the composition may really crystallise or unmix.", "cell": "Number 4 of 6. One cell's values scatter about the glass's.", "atoms_in_the_cell": {"Ga": 12, "In": 12, "O": 64, "Sn": 14}, "structure": {"method": "A learned potential's quench, last relaxed in r²SCAN+rVV10 by our DFT code.", "cubic_cell_side_angstrom": 10.912, "positions_angstrom": {"Ga": [[5.13, 7.16, 5.3], [3.12, 2.12, 7.1], [4.52, 4.08, 5.01], [5.42, 0.27, 0.93], [7.25, 8.33, 7.37], [0.9, 3.5, 8.55], [9.51, 2.92, 2.37], [7.49, 5.0, 1.57], [1.25, 3.26, 4.21], [4.96, 7.39, 8.56], [3.14, 5.43, 7.68], [2.49, 8.66, 6.97]], "In": [[0.47, 9.06, 4.87], [6.54, 8.22, 0.51], [0.45, 10.89, 8.16], [6.88, 1.83, 3.75], [2.82, 9.46, 10.42], [0.79, 0.42, 1.62], [2.88, 1.92, 10.38], [4.14, 6.08, 0.33], [5.57, 3.67, 8.2], [0.19, 8.41, 1.16], [0.72, 5.2, 0.34], [8.52, 2.44, 8.81]], "O": [[8.6, 6.91, 7.56], [7.68, 8.99, 2.38], [9.63, 0.73, 9.23], [10.07, 3.55, 8.01], [1.55, 0.36, 10.61], [1.44, 5.32, 8.27], [8.62, 0.65, 4.04], [4.5, 5.49, 9.03], [5.43, 9.13, 7.74], [2.11, 9.48, 1.54], [4.42, 0.1, 10.18], [6.94, 0.77, 1.87], [4.23, 7.91, 10.21], [8.11, 4.53, 10.82], [4.86, 8.83, 4.63], [10.65, 9.88, 2.96], [7.79, 3.5, 2.66], [6.12, 4.04, 6.09], [4.17, 1.73, 1.21], [6.03, 6.83, 6.9], [6.55, 1.87, 8.91], [9.15, 4.87, 5.35], [0.98, 5.22, 4.27], [2.96, 3.86, 3.71], [10.33, 9.04, 8.74], [1.03, 3.06, 6.04], [6.14, 6.15, 0.98], [5.26, 3.01, 3.63], [3.81, 2.84, 8.84], [4.04, 0.02, 3.43], [0.57, 6.65, 2.04], [2.15, 9.65, 8.46], [6.68, 7.41, 9.31], [9.79, 1.39, 1.51], [10.39, 10.5, 6.18], [1.23, 3.37, 10.35], [2.12, 7.98, 3.94], [5.05, 9.43, 1.45], [1.59, 1.76, 8.13], [10.31, 2.86, 4.04], [8.49, 6.28, 2.53], [7.53, 4.54, 8.25], [8.63, 7.86, 10.71], [4.38, 0.64, 7.36], [6.93, 10.2, 10.4], [10.26, 5.87, 9.68], [3.91, 7.12, 2.22], [8.54, 1.89, 6.59], [9.92, 7.53, 4.37], [7.78, 8.93, 5.58], [4.03, 5.87, 4.69], [10.44, 4.38, 1.88], [3.5, 1.73, 5.27], [3.56, 7.19, 7.22], [7.78, 10.14, 7.88], [2.52, 9.97, 5.71], [2.64, 5.05, 1.26], [9.86, 9.98, 0.6], [1.62, 1.81, 2.91], [6.79, 6.44, 4.6], [0.87, 7.76, 6.74], [3.58, 3.98, 6.65], [1.3, 7.59, 10.36], [6.36, 0.49, 5.38]], "Sn": [[0.32, 7.23, 8.59], [2.54, 6.02, 3.2], [8.24, 6.1, 9.57], [3.62, 8.99, 2.89], [5.78, 10.9, 8.68], [4.42, 10.77, 5.48], [8.76, 10.69, 2.22], [10.21, 5.74, 3.42], [8.84, 9.81, 9.77], [3.59, 1.98, 3.12], [8.01, 7.81, 3.89], [7.53, 5.47, 6.37], [8.37, 10.86, 5.95], [9.97, 3.14, 6.01]]}}, "density": {"method": "The volume that VASP's r²SCAN+rVV10 gave after the learned potential's quench.", "known_error": "It was 4% from the measured density (root mean square) in 45 oxide glasses and dense films.", "g_per_cm3": 6.26}, "thermal_conductivity": {"method": "Calculated by the harmonic theory of Allen and Feldman, in r²SCAN+rVV10 without spin, by our plane-wave PAW DFT code. That relaxed the cell's atoms again at its volume, to 0.003 eV/Å, and found its force constants by perturbation theory, at 500 eV and Γ. They were interpolated to 4×4×4 wavevectors, with the long-ranged forces of the Born charges. A mode's diffusivity sums its couplings to the others by the heat flux, and we gave that sum's delta function a Gaussian's standard deviation of 1 meV, which is four spacings of the lower half of the modes. The modes have Bose–Einstein statistics, and the structure is frozen at every temperature. Anharmonicity, the long free paths of sound waves, any electrons' heat and a film's interfaces are left out.", "known_error": "It usually reads low, and it failed its check on films. For about 55 bulk oxide glasses at room temperature, it gave a median 0.8 of the measured value, and 0.65 to 1.1 for eight in ten. About a quarter of those were measured as diffusivities, which we multiplied by our own heat capacities. For 19 oxide and nitride films the median was 0.8 too, but that range was 0.5 to 1.6, and it predicted the changes between one laboratory's films no better than assuming none. In–Zn and In–Ga–Zn oxides read 0.45 to 0.75, and no oxide of Hf or Zr could be checked. Other temperatures are nearly unchecked, and the cold values can be much lower still, as Si₃N₄'s was at 100 K.", "at_300_k_w_per_m_k": 0.793, "along_x_y_and_z_at_300_k_w_per_m_k": [0.813, 0.822, 0.745], "by_temperature_w_per_m_k": {"100 K": 0.428, "150 K": 0.572, "200 K": 0.673, "250 K": 0.743, "300 K": 0.793, "400 K": 0.854, "500 K": 0.888, "600 K": 0.908}}, "dielectric_response": {"method": "Perturbation theory in r²SCAN+rVV10 by our DFT code, on a shifted 2×2×2 mesh, with the ions' part from the harmonic modes at Γ. One soft mode can dominate that part in a cell.", "known_error": "These weren't themselves checked against measurements. In 356 oxide cells both constants were a median 2% above those of a method in VASP, whose static constant erred by about 25% against measured oxides. That one was 1.6 to 1.8 times too high for five of nine films with much La or Zr, and only 0.4 to 0.6 of the four highest measured constants, those of Nb₂O₅, SrTa₂O₆, LaLuO₃ and a bismuth borate.", "electronic_dielectric_constant": 4.14, "static_dielectric_constant": 14.3, "mean_born_charges_e": {"Ga": 3.02, "In": 3.32, "O": -2.07, "Sn": 4.02}}, "run_times": ["r²SCAN+rVV10 relaxation, perturbation theory with a field and Allen–Feldman sums in our DFT code (102 atoms): 600 s on 16 vCPUs (AMD EPYC)."]}